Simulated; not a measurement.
{"material": "amorphous SiO₂/largely crystalline HfO₂ with an oxide layer of Sr, at 3.6×10¹⁴ cations/cm²", "family": "thinner and thicker dipole layers between amorphous silica and largely crystalline hafnia", "design": {"dopant": "Sr", "codopant": null, "share": 50, "cations": 4}, "added_cations_1e14_per_cm2": {"Sr": 3.63}, "method": "Learned potentials made this structure. NEP89 quenched the two films, and PET-MAD relaxed them, and then, with every mass set to 25 u, melted the middle of the stack at 5000 K, held it at 3200 K for 4.5 ps, cooled it to 1400 K in 9 ps and then to 100 K, and relaxed it. r²SCAN at 500 eV (PAW, Γ point, dipole correction) then relaxed it for up to 12 steps, towards 0.12 eV/Å. Atoms tagged 0 stayed where the potentials put them, and those tagged 2 moved as one body. The undoped stacks' and crystalline oxides' values were calculated beforehand in the DFT code, with the same PAW files. A threshold shift is the vacuum step of a blank, which is the same stack with a layer of HfO₂, less this stack's. The blank's layer has as many cations as this one. What HSE06 adds to the blank is taken from a blank with eight. No cell was tested for whether bonds still join the silica to the hafnia.", "check_against_measurements": "At this dose the method failed its check. With La, Al and Y, mean shifts from the blank were 0.165 V off, where predicting no shift gives 0.166, though the three came out in the measured order. From the stack with no layer, which wasn't the check's zero, they were 0.05 V off. The measured values were interpolated or scaled from other doses, and the other elements and quantities are unchecked at this one. Measured with Sr alone, in other stacks: the most negative of five caps of unknown dose (Kirsch et al., Applied Physics Letters, 2008), whose shifts were 0.25 to 0.6 V in size (Sivasubramani et al., VLSI Symposium 2007).", "limits": "There is no silicon channel, gate metal or fixed charge, and the layer was put at the interface by hand. The potentials have no explicit long-range electrostatics. PET-MAD's energies favour large dipoles more than r²SCAN's do, so it probably exaggerates differences between layers. The slab's free faces can set its gap. The melt's height is fixed by an assumed volume for each oxide, which the added thickness mostly repeats.", "note": "This is one small glass. Its step scatters from glass to glass by 0.6 to 1.2 V, depending on the layer, so only the mean of many is a prediction. A state's shares are as the DFT code divides it among the atoms, and another division would give other shares.", "zero_of_the_shifts": "The blank only adds HfO₂ to HfO₂, which should shift nothing, yet its vacuum step lies 0.21 ± 0.05 V from that of the stack with no layer, for an unknown cause. So the zero of these shifts is unsure by about that much, and those from the blank were mostly more negative than the measured ones.", "threshold_shift_of_all_cells_V": {"mean": -0.639, "standard_error": 0.076, "cells": 128, "mean_from_the_stack_with_no_layer": -0.425}, "r2SCAN": {"vacuum_step_hafnia_less_silica_eV": -0.183, "slab_gap_eV": 4.185, "highest_filled_state_shares": {"Si": 0.01, "O": 0.95, "Hf": 0.03, "Sr": 0.01}, "lowest_empty_state_shares": {"Si": 0.25, "O": 0.7, "Hf": 0.01, "Sr": 0.04}, "threshold_shift_V": -1.349, "largest_force_left_eV_per_angstrom": 0.083, "dopants": {"Sr": {"effective_coordination_number": 5.11, "oxygen_bond_angstrom": 2.546, "share_of_its_oxygens_on_Si": 0.68, "share_of_its_oxygens_on_Hf": 0.42}}, "Si_O_Si_bridges": 46, "oxygens_on_one_Si": 6, "O_O_bonds": 0}, "structure_from_the_learned_potentials": {"cell_angstrom": [10.5, 10.5, 28.0], "elements": "Si O O Si O O O O O O O O O O Si O O O O Si O Si O Si O O O Si O O Si O Si Si O O O O O Si O O Si Si Si Si Si O O O O O O Si Si O O O Si Si Si Si O O O O O O Si Si O O O O Hf O O Hf Hf O O Hf O O O O O Hf Hf O O Hf Hf O O Hf O O O O O Hf O O O Hf Hf Hf O O Hf O O O Hf O O O O O O O O Hf O Hf Hf Hf Hf O O O O O O O O Hf Hf Hf Hf O O O Sr Sr O Sr O O O Sr", "tags": "10011111001101001000000010101101100110010001010000011001001111001111100122122122222111111222112121112121222112121222112211221121211122121222111111111111", "positions_angstrom": [[4.941, 4.949, 9.969], [6.033, 1.217, 6.501], [3.886, 8.082, 8.817], [4.593, 3.451, 13.766], [1.399, 1.143, 12.133], [1.687, 3.743, 11.794], [10.427, 0.326, 9.959], [7.559, 4.69, 11.74], [4.447, 2.524, 8.228], [1.002, 2.716, 5.464], [3.646, 3.842, 15.031], [5.837, 3.59, 10.185], [8.086, 0.843, 8.187], [1.289, 7.818, 9.783], [3.244, 1.565, 8.757], [6.092, 9.52, 8.033], [5.09, 4.755, 12.947], [9.304, 9.105, 8.236], [6.905, 5.936, 6.229], [1.547, 9.244, 6.068], [5.449, 5.414, 8.48], [9.769, 4.477, 8.697], [0.288, 3.91, 7.596], [2.596, 6.413, 6.191], [4.432, 9.003, 13.107], [10.462, 9.365, 5.789], [8.037, 9.953, 10.436], [6.982, 0.121, 7.203], [5.762, 2.687, 14.603], [3.276, 4.934, 10.093], [2.14, 1.703, 6.079], [8.662, 3.667, 9.558], [6.405, 5.718, 12.515], [4.805, 9.402, 9.004], [7.857, 9.764, 6.135], [3.737, 2.44, 12.76], [1.006, 9.098, 11.943], [8.753, 5.523, 8.007], [1.642, 5.239, 5.593], [2.468, 2.302, 11.772], [5.622, 3.816, 6.328], [9.032, 7.354, 6.172], [8.516, 5.862, 6.442], [7.89, 0.63, 11.94], [4.952, 2.414, 6.677], [0.339, 0.054, 11.563], [9.152, 8.893, 6.6], [4.192, 6.049, 6.171], [2.104, 0.169, 5.527], [2.278, 7.878, 5.486], [9.487, 4.816, 5.581], [2.915, 1.964, 10.256], [9.448, 0.101, 12.37], [5.515, 5.344, 6.844], [2.284, 7.912, 8.568], [5.378, 9.196, 10.522], [2.138, 6.531, 7.746], [2.01, 1.713, 7.715], [8.991, 10.414, 9.235], [0.661, 7.64, 11.256], [1.755, 5.012, 10.766], [7.418, 3.458, 10.65], [3.814, 0.082, 8.595], [1.738, 9.137, 7.671], [0.437, 4.997, 9.785], [7.6, 1.863, 10.869], [5.595, 6.058, 10.931], [9.6, 7.416, 11.387], [5.672, 8.928, 12.164], [0.465, 4.179, 6.006], [3.65, 2.209, 5.729], [6.64, 7.536, 12.354], [7.146, 10.029, 22.47], [1.899, 3.018, 22.487], [4.565, 6.371, 16.866], [1.899, 10.023, 22.475], [4.342, 6.515, 22.536], [1.595, 8.293, 18.292], [5.771, 3.018, 20.996], [9.586, 3.022, 22.533], [7.146, 3.026, 22.463], [0.526, 10.024, 21.003], [9.588, 6.525, 22.527], [8.791, 0.065, 15.307], [5.918, 10.01, 18.915], [0.962, 3.069, 18.838], [8.931, 4.442, 17.792], [4.875, 3.076, 16.597], [7.15, 4.881, 18.402], [1.898, 6.525, 22.485], [4.342, 3.013, 22.531], [0.528, 3.025, 21.012], [2.001, 4.998, 18.384], [6.234, 3.023, 18.756], [9.911, 4.773, 20.718], [2.136, 1.012, 18.332], [1.935, 8.271, 20.523], [3.635, 1.845, 17.443], [5.552, 8.161, 16.767], [6.327, 1.449, 16.606], [7.183, 8.273, 20.518], [8.363, 5.488, 15.57], [9.909, 8.274, 20.712], [3.045, 6.854, 18.106], [1.938, 4.776, 20.53], [8.441, 8.274, 22.1], [3.19, 1.266, 22.108], [7.121, 1.053, 18.395], [3.485, 6.905, 15.387], [7.184, 4.781, 20.514], [9.886, 10.261, 16.958], [4.342, 10.016, 22.534], [8.942, 3.42, 15.402], [9.588, 10.024, 22.526], [8.438, 1.273, 22.097], [7.182, 1.274, 20.512], [0.515, 8.654, 16.653], [5.916, 6.481, 18.898], [9.91, 1.276, 20.713], [4.655, 1.266, 20.712], [2.908, 9.754, 17.803], [0.831, 1.278, 16.779], [4.66, 4.77, 20.721], [3.19, 8.265, 22.109], [6.173, 4.798, 16.603], [10.259, 3.108, 17.116], [8.438, 4.773, 22.1], [6.89, 8.235, 18.215], [5.772, 10.019, 21.001], [7.819, 1.696, 13.21], [3.846, 4.528, 17.69], [8.266, 9.7, 18.014], [1.934, 1.278, 20.524], [4.658, 8.267, 20.718], [9.818, 6.41, 14.781], [7.148, 6.524, 22.479], [7.902, 6.724, 17.211], [0.529, 6.524, 21.009], [5.777, 6.52, 21.006], [3.194, 4.766, 22.114], [7.747, 1.806, 15.081], [8.899, 1.64, 17.642], [7.164, 5.834, 14.026], [0.682, 6.492, 18.921], [1.688, 5.612, 14.521], [8.755, 8.355, 13.649], [1.547, 6.317, 11.782], [3.893, 9.321, 15.384], [6.812, 10.043, 12.585], [1.089, 4.567, 16.656], [0.564, 10.071, 18.904], [7.655, 7.439, 10.002]]}, "structure_after_r2SCAN": {"cell_angstrom": [10.5, 10.5, 28.0], "elements": "Si O O Si O O O O O O O O O O Si O O O O Si O Si O Si O O O Si O O Si O Si Si O O O O O Si O O Si Si Si Si Si O O O O O O Si Si O O O Si Si Si Si O O O O O O Si Si O O O O Hf O O Hf Hf O O Hf O O O O O Hf Hf O O Hf Hf O O Hf O O O O O Hf O O O Hf Hf Hf O O Hf O O O Hf O O O O O O O O Hf O Hf Hf Hf Hf O O O O O O O O Hf Hf Hf Hf O O O Sr Sr O Sr O O O Sr", "tags": "10011111001101001000000010101101100110010001010000011001001111001111100122122122222111111222112121112121222112121222112211221121211122121222111111111111", "positions_angstrom": [[4.903, 4.92, 9.947], [6.033, 1.217, 6.501], [3.886, 8.082, 8.817], [4.404, 3.444, 13.696], [1.289, 1.162, 12.135], [1.633, 3.746, 11.766], [10.381, 0.33, 9.967], [7.475, 4.694, 11.731], [4.447, 2.524, 8.228], [1.002, 2.716, 5.464], [3.363, 3.82, 14.888], [5.816, 3.574, 10.161], [8.086, 0.843, 8.187], [1.288, 7.835, 9.781], [3.244, 1.565, 8.757], [6.092, 9.52, 8.033], [4.92, 4.696, 12.824], [9.304, 9.105, 8.236], [6.905, 5.936, 6.229], [1.547, 9.244, 6.068], [5.449, 5.414, 8.48], [9.769, 4.477, 8.697], [0.288, 3.91, 7.596], [2.596, 6.413, 6.191], [4.342, 8.984, 13.056], [10.462, 9.365, 5.789], [8.001, 9.92, 10.42], [6.982, 0.121, 7.203], [5.524, 2.681, 14.575], [3.24, 4.903, 10.052], [2.14, 1.703, 6.079], [8.661, 3.679, 9.572], [6.252, 5.688, 12.473], [4.805, 9.402, 9.004], [7.857, 9.764, 6.135], [3.648, 2.361, 12.7], [0.944, 9.106, 11.94], [8.753, 5.523, 8.007], [1.642, 5.239, 5.593], [2.372, 2.284, 11.738], [5.622, 3.816, 6.328], [9.032, 7.354, 6.172], [8.516, 5.862, 6.442], [7.809, 0.624, 11.951], [4.952, 2.414, 6.677], [0.251, 0.051, 11.572], [9.152, 8.893, 6.6], [4.192, 6.049, 6.171], [2.104, 0.169, 5.527], [2.278, 7.878, 5.486], [9.487, 4.816, 5.581], [2.83, 1.948, 10.23], [9.367, 0.114, 12.382], [5.515, 5.344, 6.844], [2.284, 7.912, 8.568], [5.36, 9.186, 10.508], [2.138, 6.531, 7.746], [2.01, 1.713, 7.715], [8.96, 10.4, 9.241], [0.635, 7.645, 11.242], [1.735, 5.017, 10.746], [7.395, 3.449, 10.649], [3.814, 0.082, 8.595], [1.738, 9.137, 7.671], [0.425, 5.021, 9.765], [7.598, 1.85, 10.842], [5.51, 6.054, 10.902], [9.579, 7.396, 11.364], [5.605, 8.899, 12.151], [0.465, 4.179, 6.006], [3.65, 2.209, 5.729], [6.553, 7.503, 12.328], [6.568, 9.867, 22.303], [1.32, 2.856, 22.32], [4.05, 6.213, 16.691], [1.32, 9.86, 22.308], [3.763, 6.353, 22.369], [1.043, 8.121, 18.118], [5.192, 2.856, 20.829], [9.007, 2.86, 22.366], [6.567, 2.863, 22.296], [-0.053, 9.861, 20.836], [9.009, 6.363, 22.36], [8.283, -0.171, 15.177], [5.348, 9.85, 18.748], [0.408, 2.907, 18.696], [8.425, 4.278, 17.643], [4.429, 2.927, 16.54], [6.644, 4.764, 18.256], [1.32, 6.363, 22.319], [3.763, 2.851, 22.364], [-0.051, 2.862, 20.845], [1.489, 4.845, 18.238], [5.676, 2.868, 18.535], [9.332, 4.611, 20.551], [1.609, 0.851, 18.176], [1.356, 8.108, 20.357], [3.042, 1.736, 17.227], [5.077, 7.974, 16.632], [5.726, 1.167, 16.447], [6.604, 8.11, 20.352], [8.044, 5.375, 15.543], [9.33, 8.112, 20.545], [2.49, 6.696, 17.902], [1.359, 4.613, 20.364], [7.862, 8.111, 21.934], [2.612, 1.103, 21.942], [6.557, 0.867, 18.228], [3.004, 6.812, 15.212], [6.606, 4.618, 20.347], [9.35, 10.1, 16.843], [3.763, 9.853, 22.367], [8.56, 3.327, 15.258], [9.009, 9.861, 22.359], [7.859, 1.111, 21.93], [6.603, 1.112, 20.345], [-0.06, 8.494, 16.486], [5.366, 6.336, 18.743], [9.331, 1.114, 20.546], [4.076, 1.104, 20.545], [2.363, 9.598, 17.655], [0.283, 1.111, 16.644], [4.081, 4.607, 20.554], [2.612, 8.103, 21.942], [5.677, 4.703, 16.488], [9.778, 2.953, 16.958], [7.859, 4.611, 21.934], [6.374, 8.079, 18.107], [5.193, 9.857, 20.834], [7.63, 1.676, 13.203], [3.343, 4.38, 17.574], [7.737, 9.586, 17.946], [1.356, 1.116, 20.357], [4.079, 8.105, 20.551], [9.506, 6.262, 14.747], [6.569, 6.362, 22.313], [7.468, 6.594, 17.18], [-0.05, 6.362, 20.842], [5.198, 6.357, 20.839], [2.615, 4.604, 21.947], [7.342, 1.678, 15.073], [8.257, 1.521, 17.264], [6.866, 5.781, 14.016], [0.14, 6.33, 18.749], [1.296, 5.395, 14.378], [8.624, 8.292, 13.658], [1.523, 6.319, 11.756], [3.547, 9.232, 15.282], [6.753, 9.996, 12.542], [0.62, 4.373, 16.499], [0.012, 9.911, 18.74], [7.609, 7.416, 10.029]]}, "run_times": ["melt and quench of 2 cells with the learned potential PET-MAD, 64 runs (152 atoms): 2,214 to 6,472 s each on 4 vCPUs (AMD EPYC, Intel Xeon).", "r²SCAN relaxation, 128 runs (152 atoms): 79 to 532 s each on 16 vCPUs (AMD EPYC, Intel Xeon).", "HSE06 single point, 4 runs (152 atoms): 392 to 471 s each on 16 vCPUs (AMD EPYC)."]}